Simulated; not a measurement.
{"formula": "Ca2BiIrO6", "space_group": "R-3", "property": "band gap and magnetic moments under pressure", "method": {"name": "r²SCAN, from cells of slightly less and more volume with the shape and atoms relaxed, at 0 K", "program": "dft", "known_error": "In our tests of r²SCAN on nine mostly stiff crystals without moments, the gap's dE/d ln V was on average 1.0 eV from the measured one and its dE/dP 7 meV per GPa, though a soft crystal's error per GPa can be many times that, and those tests say nothing of a magnet's slopes."}, "notes": ["The remaining notes are on the crystal's structure and ground state.", "The magnetic orders were compared without spin–orbit coupling, which is strong on Ir, and can change which is lowest.", "r²SCAN can choose the wrong magnetic order, or give one to a crystal that really has none."], "caution": "Some of these results are doubtful; see the notes after them.", "structure": {"cell": {"a": 5.881, "c": 13.542}, "sites": [["Ca", "6c", 0, 0, 0.2749], ["Bi", "3a", 0, 0, 0], ["Ir", "3b", 0, 0, 0.5], ["O", "18f", 0.0329, 0.2898, 0.584]], "relaxed_in": "r²SCAN", "starting_structure": "a calculated one, made by putting other elements into a structure from the Materials Project or the Crystallography Open Database and relaxing it with the learned potential PET-OMat"}, "values": {"gap_slope_with_pressure_meV_per_GPa": null, "gap_slope_with_log_volume_eV": null, "least_direct_gap_slope_with_log_volume_eV": null, "log_moment_slope_with_log_volume": 0.91, "hydrostatic_bulk_modulus_GPa": 124}, "ground_state": {"method": "r²SCAN", "program": "dft", "energy_above_hull_meV_per_atom": 100, "band_gap_eV": 0.05, "band_gap_with_spin_orbit_eV": 0.0, "magnetic_order": "antiferromagnetic"}, "notes_on_the_results": {"notes": ["With 1% less and more volume (steps of 0.01 in ln V), and the shape and atoms relaxed, in the same magnetic order, the pressure changes by +1.26 and −1.22 GPa, which is a bulk modulus of 124 GPa. Each 1% of volume changes a by 0.22% and c by 0.55%.", "The r²SCAN gap falls under 0.05 eV, which counts as none, when stretched, so no slope is given. From the squeezed cell to the stretched one, the conduction bands begin 0.055, 0.051 and 0.046 eV above the top of the valence bands.", "The integral of the spin density's size, which is 0.17 μB per atom, changes by −0.95% when squeezed and by +0.88% when stretched, so d ln m/d ln V is 0.91.", "Spin–orbit coupling closes the gap in r²SCAN, so these values, which leave it out, may be far off.", "The remaining notes are on the crystal's structure and ground state.", "The Ir ions lie on a symmetry axis and, by a rough count from the net moment, may have their d level partly filled. Uniform strains that split it led to no clearly lower state, but no run started from a Jahn–Teller distortion that alternates from ion to ion. So r²SCAN could have missed a gap that needs such a distortion, or an order of the orbitals or charges.", "Without a U, the gap in r²SCAN of a compound with moments on an open d shell can be several times too narrow.", "Spin–orbit coupling takes the ground state's largest spin moment from 0.77 to 0.53 μB."]}, "run_times": {"this_property": ["r²SCAN relaxation in a fixed cell, 5 runs (20 atoms, 392 k-points, spin-polarised): from 52 s (1 step) to 2.0 min (4 steps) on 16 vCPUs (Intel Xeon), summing to 6.6 min.", "r²SCAN single point with band energies, 3 runs (20 atoms, 392 k-points, bands at 151 k-points, spin-polarised): 50 to 72 s each on 16 vCPUs (Intel Xeon), summing to 3.2 min.", "Together these used 2.6 vCPU-hours."]}}